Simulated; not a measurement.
{"formula": "KZn4P3", "space_group": "R-3m", "property": "point defect", "of": {"defect": "K on Zn's site", "site": ["Zn", "6c", 0, 0, 0.1964]}, "method": {"name": "r²SCAN supercell at one k-point, searched from several starting structures in PBEsol, corrected for its size, and set against HSE06's band edges", "program": "VASP 6.6.1, with our DFT code for the band edges and the permittivity, and pydefect 0.10.1 for the correction"}, "notes": ["Charges from +1 to −1 were calculated, in a supercell of 56 atoms whose images lie 10.6 Å apart. There, at one mean-value k-point, away from Γ, VASP relaxed eleven defect structures with PBEsol, and then, with r²SCAN, the best at each charge that the defect held. A relaxation stops, often at its first step in the second functional, once it is predicted to gain under 4 meV more in the first or 8 meV in the second, and that gain is counted. One that runs out of steps may have up to 50 meV left. The size correction (after Kumagai and Oba) uses a static permittivity of 18 to 29 by axis. Of two sites it is on the one that is lowest at a charge of −1, by 1.98 eV in PBEsol. Its other charges were started only there, and on another site its levels may differ.", "Only the nearest neighbours are listed, so longer bonds may be left out."], "caution": "Some of these results are doubtful; see the notes after them.", "structure": {"cell": {"a": 4.015, "c": 34.23}, "sites": [["K", "3a", 0, 0, 0], ["Zn", "6c", 0, 0, 0.1964], ["Zn", "6c", 0, 0, 0.4134], ["P", "3b", 0, 0, 0.5], ["P", "6c", 0, 0, 0.265]], "relaxed_in": "r²SCAN", "starting_structure": "a measured one from the Crystallography Open Database"}, "values": {"stable_charges": null, "transition_levels": null, "formation_energy_with_fermi_level_at_valence_band_top_eV": null, "formation_energy_with_fermi_level_in_mid_gap_eV": null}, "ground_state": {"method": "r²SCAN", "program": "our DFT code", "energy_above_hull_meV_per_atom": 0, "magnetic_order": "none"}, "notes_on_the_results": {"notes": ["The band edges are HSE06's, by our DFT code, 1.2 eV apart. Aligned by the mean electrostatic potential, HSE06's valence-band top lies 0.28 eV below r²SCAN's, and its conduction-band bottom 0.18 eV above r²SCAN's, whose gap is 0.73 eV with the supercell's settings. Unless it is said below, a deep level stays put while those edges move, so its depth changes by that edge's shift.", "The defect's levels aren't settled, since at a charge of +1 and 0 the whole cell rearranged. Started from the same rearrangement, the perfect supercell gains nothing that matters in PBEsol, so the rearrangement is the defect's own, and reaches too far for this cell.", "The study goes on without counting those runs of the defect, so none of the numbers below is settled. That leaves no calculated state at a charge of +1 and 0, though one there may be stable. It may lie far lower, so any formation energy below may be far too high, and any charge beyond those that were calculated is a guess. As the Fermi level rises through the gap, the defect's charge goes from 0 to −1. (0/−1) isn't settled: at a charge of 0, a state that holds its hole may be missing. It isn't known whether the defect can turn positive.", "At a charge of −1, it has 4 P at 2.90 to 2.96 Å and 6 Zn at 3.14 to 3.31 Å, where Zn had 4 P at 2.35 to 2.53 Å and 6 Zn at 3.03 to 3.08 Å, and one P atom has moved 0.7 Å away from the defect's site.", "Formation energy, not settled: 1.32 eV with the Fermi level in mid-gap (1.91 eV or less at the valence-band top and 0.72 eV at the conduction-band bottom), under the conditions of growth that favour the defect most, with chemical potentials, counted from the elements at 0 K, of −1.15 eV for K and −0.26 eV for Zn, in equilibrium with solid ZnP₂ from the Materials Project and solid KZnP from the Materials Project. Under the conditions that favour it least, it costs 0.32 eV more.", "At a charge of 0 and −1 at least one starting structure didn't settle, or rearranged the whole cell, and is left out.", "These further numbers aren't settled. A state at a charge of +1 isn't counted, since the whole cell rearranged. If it is counted, then by r²SCAN's own states, at +1 and −1, the uncounted state at a charge of +1 misses being stable by 0.85 eV. With a calculated band mass of 0.47 free-electron masses, a hydrogen-like model would bind the hole at a charge of 0 by roughly 0.011 eV.", "The remaining notes are on the crystal's structure and ground state.", "Learned potentials relaxed some other structures of this formula and put them higher, and DFT didn't calculate them, so one may still be lower.", "At its size, the gap in r²SCAN is typically 20 to 40% too narrow, by our tests, and can be under half the real one."], "on_the_method": {"known_error": "This sort of defect wasn't checked systematically, but donors' levels deeper than 0.1 eV were 0.4 eV from measured ones on average, and anion vacancies' 0.6 eV; formation energies were 0.5 eV off for Schottky and Frenkel pairs, nearly all in halides, and a like calculation of neutral oxygen vacancies was 0.8 eV off."}}, "run_times": {"this_property": ["Our DFT code, r²SCAN single point (8 atoms, 100 k-points): 7 s on 4 vCPUs (Intel Xeon).", "Our DFT code, HSE06 single point with band energies (8 atoms, 98 k-points, bands at 1 k-point): 18 s on 16 vCPUs (AMD EPYC).", "Our DFT code, r²SCAN single point with band energies (8 atoms, 98 k-points, bands at 4 k-points): 7 s on 4 vCPUs (Intel Xeon).", "Our DFT code, r²SCAN DFPT Γ-point phonons, permittivity and Born charges with their ground state (8 atoms, 169 k-points, 512-point k-mesh for the density and further k-points of its own for the field's response): 2.1 min on 16 vCPUs (Intel Xeon).", "pydefect, finite-size charge corrections, 10 runs: 2 to 3 s each on 4 vCPUs (AMD EPYC), summing to 25 s.", "Its runs, timed or not, include those on the perfect crystal, and any on an element, but not those behind its hull of competing phases."]}}